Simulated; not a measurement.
{"formula": "BaSn2Sb2", "space_group": "I4/mmm", "property": "relaxed structure and formation energy", "method": {"name": "r²SCAN+rVV10", "program": "dft"}, "notes": ["A learned potential took the relaxation's first steps, and DFT finished it. No distortion of lower symmetry was looked for, except any that an order of spins or orbitals brings, so the crystal may be unstable against one.", "The values with spin–orbit coupling rest on a further run, with no atom moved. All the others leave it out.", "The hull is built from a list of measured and predicted phases of these elements, in the same method. Most of those were relaxed by a learned potential and then loosely by DFT, which in a few left the potential's cell as it was.", "The states at the Fermi level are averaged over about 0.1 eV.", "The formation energy is relative to bcc Ba, grey Sn and rhombohedral Sb."], "caution": "Some of these results are doubtful; see the notes after them.", "values": {"formation_energy_eV_per_atom": -0.454, "energy_above_hull_meV_per_atom": 91, "cohesive_energy_eV_per_atom": 3.4, "band_gap_eV": 0.0, "states_at_fermi_level_per_eV_per_atom": 0.5, "unenhanced_sommerfeld_coefficient_mJ_per_K2_per_mol_of_atoms": 1.19, "density_g_per_cm3": 6.26, "volume_Å3_per_atom": 32.79, "magnetic_order": "none", "formation_energy_with_spin_orbit_eV_per_atom": -0.455, "band_gap_with_spin_orbit_eV": 0.0, "states_at_fermi_level_with_spin_orbit_per_eV_per_atom": 0.49, "dimensions_of_bonding": 3, "is_polar": false, "nearest_neighbours_Å": {"Sn–Sn": 2.94, "Sn–Sb": 3.05, "Ba–Sn": 3.45}, "neighbours": {"Ba": "10 Sn (2 at 3.45 and 8 at 4.34 Å) and 8 Sb at 3.79 Å", "Sn": "1 Sn at 2.94 Å, 4 Sb at 3.05 Å and 5 Ba (1 at 3.45 and 4 at 4.34 Å)", "Sb": "4 Sn at 3.05 Å and 4 Ba at 3.79 Å"}, "lowest_mixture_of_other_formulas": [{"formula": "Ba2Sn3Sb6", "space_group": "Pnma", "share_of_atoms": 0.367, "formation_energy_eV_per_atom": -0.525, "structure_is_from": "the Materials Project"}, {"formula": "Ba2Sb3", "space_group": "P2_1/c", "share_of_atoms": 0.333, "formation_energy_eV_per_atom": -1.057, "structure_is_from": "the Materials Project"}, {"formula": "Sn", "share_of_atoms": 0.3}], "energy_above_that_mixture_meV_per_atom": 91}, "structure": {"cell": {"a": 5.773, "c": 9.837}, "sites": [["Ba", "2a", 0, 0, 0], ["Sn", "4e", 0, 0, 0.3505], ["Sb", "4d", 0, 0.5, 0.25]], "relaxed_in": "r²SCAN+rVV10", "before_relaxation": {"source": "a calculated one from the Alexandria database", "space_group": "I4/mmm", "cell": {"a": 5.82, "c": 10.125}, "sites": [["Ba", "2a", 0, 0, 0], ["Sn", "4e", 0, 0, 0.351], ["Sb", "4d", 0, 0.5, 0.25]]}}, "notes_on_the_results": {"notes": ["Another structure of this formula, one from Alexandria in space group R-3m, lies 89 meV per atom below the crystal. That structure has a formation energy of −0.543 eV per atom and 34.0 Å³ per atom, and is listed with 5 atoms in its primitive cell. On its own mesh of k-points, that structure's gap is zero in r²SCAN+rVV10.", "No moments survive from a start with parallel spins."], "on_the_method": {"known_error": "On compounds with a large volume per atom in our tests, it missed measured formation enthalpies by 0.06 eV per atom and volumes by 1.7% on average. Its competing phases and elements may have used any of our builds. Put on one zero, their energies agreed within 0.13 meV per atom in nine of ten, but about one magnetic run in fifty ended in another state."}}, "run_times": {"relaxation_and_ground_state": ["The learned potential PET-MAD, first guess at the structure, which DFT may not use (5 atoms): 11 s on 4 vCPUs (AMD EPYC).", "r²SCAN+rVV10 single point, 4 runs (5 atoms): from 10 s (200 k-points, light settings) to 18 s (600 k-points) on 4 vCPUs (Intel Xeon), summing to 54 s.", "r²SCAN+rVV10 relaxation (5 atoms, 245 k-points, 5 steps): 23 s on 4 vCPUs (Intel Xeon).", "r²SCAN+rVV10 single point with band energies (5 atoms, 256 k-points, bands at 153 k-points): 27 s on 4 vCPUs (Intel Xeon).", "r²SCAN+rVV10 single point with density of states (5 atoms, 5×5×5 k-mesh, 10×10×10 k-mesh for the density of states): 16 s on 4 vCPUs (Intel Xeon).", "r²SCAN+rVV10+SOC single point with density of states (5 atoms, 5×5×5 k-mesh, 10×10×10 k-mesh for the density of states): 14 s on 16 vCPUs (Intel Xeon).", "Together these used 12 vCPU-minutes."]}}